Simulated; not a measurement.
{"formula": "KTaO3", "space_group": "Pm-3m", "property": "an insulator's quasiparticle gap, as photoemission measures it", "method": {"name": "a repeat of G₀W₀, starting from the crystal as relaxed in r²SCAN", "program": "VASP 6.6.1", "settings": {"start": "r²SCAN"}, "as_run": ["G₀W₀ was repeated only on a coarser k-mesh and with the smaller bases, with no estimate of the repeat's own error. The corrections for finer meshes and for the largest basis are our DFT code's in both results, and are unchecked."], "by_quantity": ["band gap, least direct gap: G₀W₀ from r²SCAN"], "the_first_calculation_in_general": "One step of many-body perturbation theory corrects a starting functional's band edges for screened exchange and correlation. Excitons, phonons and spin–orbit coupling, which usually lower absorption edges, are left out. Started from r²SCAN it averaged 0.1 eV above 24 simple solids' measured gaps, and started from HSE06 0.3, scattering by 0.2. From r²SCAN, shallow filled d levels left gaps too narrow, by 1.4 eV in CuCl and 0.5 in ZnO, probably partly because our basis is incomplete. Our DFT code calculates the quasiparticle levels. Our own scripts extrapolate them in plane waves and k-points, interpolate the corrections onto the crystal's denser bands, and for heavy atoms may estimate spin–orbit coupling from its effect in r²SCAN."}, "notes": ["VASP repeated G₀W₀ from r²SCAN on the ground state's structure, with its own PAW files, on 32 k-points. VASP also repeated the runs that extrapolate the basis, up to a cutoff of 260 eV in the screening, on a coarse mesh. The corrections for finer meshes and higher cutoffs are our DFT code's."], "caution": "Some of these results are doubtful; see the notes after them.", "structure": {"cell": {"a": 3.99}, "sites": [["K", "1a", 0, 0, 0], ["Ta", "1b", 0.5, 0.5, 0.5], ["O", "3c", 0, 0.5, 0.5]], "relaxed_in": "r²SCAN", "starting_structure": "a measured one from the Crystallography Open Database"}, "values": {"band_gap_by_G₀W₀_from_r²SCAN_in_eV": 3.94, "least_direct_gap_by_G₀W₀_from_r²SCAN_in_eV": 4.69, "excess_of_the_least_direct_gap_over_the_band_gap_by_G₀W₀_from_r²SCAN_in_eV": 0.74}, "notes_on_the_results": {"notes": ["Band gap by G₀W₀: 3.94 eV with VASP's runs in place of those of our DFT code, against 3.89 from our DFT code alone. The least direct gap is 4.69 eV, against 4.60.", "G₀W₀ was repeated only on a coarser k-mesh and with the smaller bases, with no estimate of the repeat's own error. The corrections for finer meshes and for the largest basis are our DFT code's in both results, and are unchecked."]}, "run_times": {"this_calculation": ["VASP, G₀W₀@r²SCAN quasiparticle energies with their ground state, 4 runs (5 atoms): from 29 s (2×2×2 k-mesh, 160 bands, 100 eV screening cutoff) to 99 s (2×2×2 k-mesh, 624 bands, 260 eV screening cutoff) on 16 vCPUs (AMD EPYC), summing to 3.5 min."]}}